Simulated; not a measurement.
{"fragment": "SiH3CH2CHCH2", "formula": "SiC3H8", "face": "MnP-type RhSi(011)", "about": "Part of a network of reactions for the thermal atomic layer deposition of RhSi on itself. The slab was cut from the crystal at rev-vdW-DF2's lattice (a = 5.570, b = 3.107, c = 6.393 Å), and is 7.0 Å thick, with its lowest 50% of atoms held and Si outermost. In rev-vdW-DF2 it had the lowest surface energy of 38 endings of 9 low-index faces that aren't polar, each in its smallest cell, at chemical potentials midway between those of the film's equilibria with its two neighbouring solids. In rev-vdW-DF2's tests of this slab with Cl, CO and an adatom, a finer k-mesh than the energies' moved an energy of adsorption by up to 0.02 eV (1.2%), and more held layers by 0.05 eV (3.8%), where the percentages are of those energies' mean size. The film is taken to be this form of the crystal, though it may grow in another, or be amorphous.", "method": "Plane-wave PAW DFT. rev-vdW-DF2 made the structures and vibrations, from starts that learned potentials proposed, and r²SCAN+rVV10, optB88-vdW and RPBE are single points on those structures. optB88-vdW is close kin to rev-vdW-DF2, so their agreement shows little, and RPBE has no dispersion, so it binds large fragments too weakly. A star marks what is adsorbed. Each fragment is alone in its cell on a clean face, where a film that grows is crowded and rough. Energies are electronic, with no zero-point energy unless they say so. The slab is Rh48Si48, with its lowest 48 atoms held, in a cell of 1.58 nm² by 25 Å, with a dipole correction. Its k-mesh is 2×2 shifted for structures and 2×2 shifted for energies, which are extrapolated from a Gaussian smearing of 0.2 eV. Each energy had a search for lower electronic states. rev-vdW-DF2's also tested for a magnet, and the other methods have spin only where it found one. Free molecules and solids were relaxed in rev-vdW-DF2 too, in cells and meshes of their own, and each method has one cutoff for them and the slab. Atoms count as bonded within 1.22 times the sum of their covalent radii plus 0.1 Å, and hollows of different stacking aren't told apart. Wavenumbers are with the slab held still, so by the reduced mass the stretch of a bond to one of its atoms is too low, by up to about half where that atom is much the lighter.", "search": "The learned potential PET-MAD relaxed 56 starts, which were made by bringing the free molecule down onto the face, so a form that lies behind a barrier isn't among them. It then tried 32 changes to the lowest. Another learned potential relaxed 96 more starts. DFT relaxed 5 of the proposed structures.", "known_errors": ["Against 9 binding energies of H, O and small molecules on Ru, Rh and Ir, derived from measurements, the mean absolute error was 0.33 eV (29% of the mean size) in rev-vdW-DF2, 0.49 (43%) in r²SCAN+rVV10, 0.33 (29%) in optB88-vdW and 0.29 (25%) in RPBE. In rev-vdW-DF2, all of them were too strong. RPBE's error is mostly that of NH₃ and two alkanes, which it binds too weakly or not at all. In rev-vdW-DF2, 7 differences between them of over 0.2 eV (0.61 on average) were 25% off, and 100% had the right sign. So rev-vdW-DF2 missed our pass mark (0.2 eV and 25%, with differences under 50% off and 85% right in sign). Trends between faces are barely tested. No measured case had a halogen, a precursor or a large ligand, or was on Mo or a compound.", "A random 75 early fragments were searched again, about three times as hard and from another seed. In rev-vdW-DF2 that found a state over 0.1 eV lower (3% of a mean formation energy) in 6 of them, by at most 0.8 eV. The larger ones among them had had about 50 to 65 starts on PET-MAD, where later ones have 112."], "first_starts_that_became_something_else_on_PET-MAD": {"SiH2CH2CHCH2* + H*": 7}, "adsorption_energy_eV": {"reaction": "SiH3CH2CHCH2(g) → SiH3CH2CHCH2*", "rev-vdW-DF2": -1.04, "r²SCAN+rVV10": -1.18, "optB88-vdW": -1.11, "RPBE": -0.1, "range": "1.08 eV, 126% of their mean size (0.14 eV without RPBE)", "signs": "agree"}, "formation_energy_eV": {"reaction": "3 CH4(g) + SiH4(g) → SiH3CH2CHCH2* + 4 H2(g)", "rev-vdW-DF2": 2.0, "r²SCAN+rVV10": 2.22, "optB88-vdW": 1.89, "RPBE": 3.27, "range": "1.38 eV, 59% of their mean size (0.33 eV without RPBE)", "signs": "agree"}, "desorption": {"about": "Whole, by detailed balance with an ideal gas, assuming that every collision sticks with no barrier, on 15 sites a nm². It may react sooner. The adsorbate's atoms vibrate harmonically on a rigid slab, with imaginary modes and those under 50 cm⁻¹ raised to that, which understates the entropy of what is loosely bound.", "°C": [200, 300, 400], "rev-vdW-DF2_zero_point_change_on_adsorbing_eV": 0.01, "free_energy_of_adsorption_at_10_Pa_eV": {"rev-vdW-DF2": [0.37, 0.66, 0.95], "r²SCAN+rVV10": [0.23, 0.52, 0.81], "optB88-vdW": [0.3, 0.59, 0.88]}, "log10_rate_constant_per_s": {"rev-vdW-DF2": [7.9, 9.8, 11.0], "r²SCAN+rVV10": [6.4, 8.5, 10.0], "optB88-vdW": [7.1, 9.1, 10.5], "range": [1.5, 1.3, 1.0]}, "unbound_at_this_structure_or_too_weakly_bound_for_a_rate_in": ["RPBE"]}, "in_rev-vdW-DF2": {"bonded": "C to 1 Si (×2)", "bonds_to_the_slab_Å": {"C1–Si(s)": [1.97], "C4–Si(s)": [1.94]}, "own_bonds_Å": {"C1–C4": 1.57, "C4–C6": 1.54, "C6–Si9": 1.89, "Si9–H10": 1.49, "Si9–H11": 1.54, "Si9–H12": 1.49}, "bader_charge_e": -1.13, "bader_charges_e": {"C1": -0.6, "C4": -0.57, "C6": -0.68, "Si9": 2.61}, "work_function_eV": {"clean": 4.84, "with_it": 4.56}, "largest_move_of_a_slab_atom_Å": 0.44, "wavenumbers_cm-1": "44 88 115 169 180 187 291 348 446 519 531 597 685 707 798 849 870 887 908 976 1009 1040 1087 1159 1197 1286 1381 1397 1856 2147 2161 2889 2897 2912 2947 2961", "poses_and_their_eV_above_it_on_the_structures_mesh": [["C to 1 Si (×2)", 0.0], ["C to 1 Si; C to 1 Rh", 0.07], ["C to 1 Rh; C to 1 Si", 0.13], ["C to 1 Si; C to 1 Rh", 0.2]], "structure_Å": "C1 0.00 0.00 2.06; H2 0.00 0.75 2.87; H3 0.79 -0.73 2.30; C4 -1.39 -0.71 1.99; H5 -2.17 0.08 2.02; C6 -1.69 -1.75 3.09; H7 -1.05 -2.64 2.96; H8 -1.46 -1.34 4.09; Si9 -3.51 -2.24 3.10; H10 -4.35 -1.09 3.54; H11 -4.02 -2.61 1.69; H12 -3.77 -3.43 3.97; Si(s) 0.47 0.81 0.33; Si(s) -1.67 -1.48 0.22"}, "run_times": ["a search for a fragment's poses with the learned potential PET-MAD (108 atoms): 459 s on 16 vCPUs (AMD EPYC).", "relaxations with a learned potential, and not DFT (108 atoms): 10 s on one shared H100.", "rev-vdW-DF2 relaxation of a slab, 6 runs (96 to 108 atoms): 34 to 302 s each on 16 vCPUs (AMD EPYC).", "rev-vdW-DF2 single point on a slab, with a search for lower electronic states, 4 runs (96 to 108 atoms): 30 to 416 s each on 16 vCPUs (AMD EPYC).", "r²SCAN+rVV10 single point on a slab, with a search for lower electronic states, 2 runs (96 to 108 atoms): 138 to 206 s each on 16 vCPUs (AMD EPYC).", "optB88-vdW single point on a slab, with a search for lower electronic states, 2 runs (96 to 108 atoms): 26 to 63 s each on 16 vCPUs (AMD EPYC).", "RPBE single point on a slab, with a search for lower electronic states, 2 runs (96 to 108 atoms): 19 to 61 s each on 16 vCPUs (AMD EPYC).", "rev-vdW-DF2 force constants of an adsorbate by finite differences in the DFT code, 2 runs (108 atoms): 1,066 to 1,220 s each on 16 vCPUs (AMD EPYC)."]}